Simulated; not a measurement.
{"title": "P in place of Si, by its depth in Br-covered Si(001)-2×1", "sort": "surface segregation", "process": "epitaxy on Si from the vapour, or its doping, pretreatment or contamination", "equation": "P (deep) + Si (shallow) → P (shallow) + Si (deep)", "surface": "Br-covered Si(001)-2×1: rows of dimers, eight to a cell. Each dangling bond bears Br.", "series": [{"series": "surface segregation, as the cover changes (dopant: P; crystal: Si; face: (001)-2×1)", "what_changes": "the cover", "here": "Br"}, {"series": "surface segregation, as the dopant changes (crystal: Si; face: (001)-2×1; cover: Br)", "what_changes": "the dopant", "here": "P"}], "method": {"slab": "The slab has 14 atomic layers, and was built at the bulk's r²SCAN+rVV10 lattice constants. Its lowest two layers are held, as is the underside's ending of H. The top's reconstruction and cover were chosen, and weren't tested against others. The dopant was relaxed from the lattice's sites. No other form, such as an interstitial, was searched for. For this record DFT relaxed all but the 64 held atoms of the slab's 272 (Si₂₂₃PH₃₂Br₁₆), in a periodic cell of 15.37 by 15.37 Å at 90° (2.36 nm²) that is 32.5 Å high.", "dft": "Plane-wave PAW DFT in our DFT code, with a cutoff of 510 eV (around which the plane waves fade out), the single k-point (0.25, 0.25), Gaussian smearing of 0.02 eV and a dipole correction. Each gas is one molecule in a box, at the same cutoff. Structures were converged on r²SCAN+rVV10's own forces, to 0.03 eV/Å unless a doubt says otherwise, by our optimiser, in which a learned potential only chooses the next point. Each energy is then a single point with a search for lower electronic states, magnetic ones included. The values in HSE06-D3(BJ), rev-vdW-DF2, RPBE and ωB97M-V are such single points on r²SCAN+rVV10's structures, and not those methods' own minima or saddles. RPBE has no dispersion term, so can put a state that dispersion binds, as it does a large adsorbed molecule, far too high.", "search": "Each slab was relaxed by DFT from the built lattice, with no search for rebuilt forms, so a lower form may exist.", "warnings": "The optimiser's points go through the program's interface for dynamics, which can warn of a trajectory's energy whenever the search jumps to an unrelated structure. A real change of electronic state at a given structure shows against its single point, and is then listed as a doubt."}, "known_errors": ["This sort of step missed our check against measurements. Against 6 measured segregation enthalpies on Si(001) and Ge(001), r²SCAN+rVV10 was off by 0.29 eV on average (53% of their mean size), and too low in 4. On the same structures the error was 0.30 eV (53%) in HSE06-D3(BJ), 0.26 eV (47%) in rev-vdW-DF2, 0.28 eV (51%) in RPBE. Of 9 differences over 0.3 eV between those cases, r²SCAN+rVV10 had the right sign in 8, and was off by 0.39 eV (72%) on average. The references are all one laboratory's, from growth that may not have reached equilibrium, and no compound was checked.", "On our structures, mostly of non-metals, VASP's single points repeated 133 of r²SCAN+rVV10's barriers to 0.008 eV on average (1% of their mean size), and 159 reaction energies to 0.012 eV (1%). A finer k-mesh moved such values by under 0.01 eV on average (under 1%), and by 0.17 eV at most.", "Segregation energies can depend more on the k-mesh than that average, where the dopant gives a carrier. A dopant can also give its carrier to the surface's own states, and its energy then needn't have levelled off by the deep reference's layer.", "Energies are electronic ones, extrapolated to no smearing, with no zero-point, thermal or entropy terms and no spin–orbit coupling. They hold for this slab and coverage, and the slab's size wasn't varied for this case."], "values": [{"quantity": "segregation energy to the top atomic layer", "definition": "The neutral slab's energy with the P atom there, less that with it in the ninth atomic layer, so it's negative where the shallower site is favoured. There is one P atom to 236 Å² of the face, so neither state is the dilute bulk's. In a covered site the P atom starts bonded to that site's Br.", "eV": {"r²SCAN+rVV10": 0.53, "HSE06-D3(BJ)": 0.49, "rev-vdW-DF2": 0.53, "RPBE": 0.68}, "agreement": "The slab's 3 methods with dispersion agree on the sign, and span 0.04 eV, or 8% of r²SCAN+rVV10's value. RPBE, without dispersion, has the same sign as r²SCAN+rVV10."}, {"quantity": "segregation energy to the second atomic layer", "definition": "As for the value before, at this site.", "eV": {"r²SCAN+rVV10": -0.08, "HSE06-D3(BJ)": -0.14, "rev-vdW-DF2": -0.05, "RPBE": 0.0}, "agreement": "The slab's 3 methods with dispersion agree on the sign, and span 0.09 eV."}, {"quantity": "segregation energy to the third atomic layer (between the dimer rows)", "definition": "As for the value before, at this site.", "eV": {"r²SCAN+rVV10": 0.22, "HSE06-D3(BJ)": 0.23, "rev-vdW-DF2": 0.2, "RPBE": 0.2}, "agreement": "The slab's 3 methods with dispersion agree on the sign, and span 0.03 eV, or 14% of r²SCAN+rVV10's value. RPBE, without dispersion, has the same sign as r²SCAN+rVV10."}, {"quantity": "segregation energy to the third atomic layer (under a dimer row)", "definition": "As for the value before, at this site.", "eV": {"r²SCAN+rVV10": -0.15, "HSE06-D3(BJ)": -0.26, "rev-vdW-DF2": -0.1, "RPBE": -0.04}, "agreement": "The slab's 3 methods with dispersion agree on the sign, and span 0.16 eV, or 107% of r²SCAN+rVV10's value. RPBE, without dispersion, has the same sign as r²SCAN+rVV10."}, {"quantity": "segregation energy to the fourth atomic layer (between the dimer rows)", "definition": "As for the value before, at this site.", "eV": {"r²SCAN+rVV10": 0.13, "HSE06-D3(BJ)": 0.15, "rev-vdW-DF2": 0.11, "RPBE": 0.11}, "agreement": "The slab's 3 methods with dispersion agree on the sign, and span 0.04 eV, or 31% of r²SCAN+rVV10's value. RPBE, without dispersion, has the same sign as r²SCAN+rVV10."}, {"quantity": "segregation energy to the fourth atomic layer (under a dimer row)", "definition": "As for the value before, at this site.", "eV": {"r²SCAN+rVV10": -0.11, "HSE06-D3(BJ)": -0.13, "rev-vdW-DF2": -0.1, "RPBE": -0.09}, "agreement": "The slab's 3 methods with dispersion agree on the sign, and span 0.03 eV, or 27% of r²SCAN+rVV10's value. RPBE, without dispersion, has the same sign as r²SCAN+rVV10."}, {"quantity": "segregation energy to the sixth atomic layer", "definition": "As for the value before, at this site.", "eV": {"r²SCAN+rVV10": 0.0, "HSE06-D3(BJ)": 0.01, "rev-vdW-DF2": 0.0, "RPBE": 0.0}, "agreement": "The slab's 3 methods with dispersion span 0.01 eV."}, {"quantity": "segregation energy to the top atomic layer, with that site's Br gone to the gas as ½ Br₂", "definition": "The energy of the slab with a bare P atom in its top layer and of half a Br₂ molecule, less that of the wholly covered slab with the P atom in the ninth atomic layer.", "eV": {"r²SCAN+rVV10": 0.64, "HSE06-D3(BJ)": 0.61, "rev-vdW-DF2": 0.57, "RPBE": 0.08}, "agreement": "The slab's 3 methods with dispersion agree on the sign, and span 0.07 eV, or 11% of r²SCAN+rVV10's value. RPBE, without dispersion, has the same sign as r²SCAN+rVV10."}], "notes": ["HSE06-D3(BJ)'s values are less sure, since the program warned of the state “P in the second atomic layer”, the state “P in the third atomic layer (between the dimer rows)”, the state “P in the third atomic layer (under a dimer row)”, the state “P in the fourth atomic layer (between the dimer rows)”, the state “P in the fourth atomic layer (under a dimer row)”, the state “P in the sixth atomic layer” and the state “P in the ninth atomic layer” (gap may close)."], "states": {"about": "All of these are r²SCAN+rVV10's, unless a key names another method. An atom's number is its place in the cell, and a bonded neighbour is any atom within about 1.3 times the sum of the covalent radii, which at a saddle can be a mere contact. Bader's charges are left out where their basins were doubtful, and on a slab with covalent bonds between like atoms, where their signs can mislead. Löwdin's are on another scale, and are too positive by the electrons that their orbitals miss, as their mean shows. Atoms' moments are Hirshfeld's. A slab's gap and edges are those of the whole thin slab at its k-points, surface states and underside included, so they aren't the material's own. Those points omit Γ, so they can overstate even the slab's gap, and serve only to compare states. Where a molecule has no bound empty level, its LUMO is a state of its box. The dipole is the whole cell's, and is positive where its positive end is on top.", "each": [{"state": "P in the top atomic layer", "formula": "Si₂₂₃PH₃₂Br₁₆", "forms_relaxed_by_dft": 1, "bonded_neighbours_Å": {"P11": "Si23 2.28, Si27 2.28, Si12 2.37, Br271 2.46"}, "loewdin_charges_e": {"P11": 0.1, "mean of all atoms": 0.04}, "moments_muB": {"cell": 1.0, "Br271": 0.29, "P11": 0.29, "Si12": 0.12}, "gap_eV": {"r²SCAN+rVV10": 0.68, "HSE06-D3(BJ)": 1.06}, "band_edges_from_the_vacuum_eV": {"r²SCAN+rVV10": {"highest_filled": -5.33, "lowest_empty": -4.64}, "HSE06-D3(BJ)": {"highest_filled": -5.56, "lowest_empty": -4.5}}, "dipole_e_Å": -0.92, "positions_Å": "P11 8.34 7.69 24.38; Si12 10.70 7.69 24.41; Si23 7.82 5.80 23.21; Si27 7.82 9.57 23.21; Br271 6.31 7.69 25.77"}, {"state": "P in the second atomic layer", "formula": "Si₂₂₃PH₃₂Br₁₆", "forms_relaxed_by_dft": 1, "bonded_neighbours_Å": {"P23": "Si39 2.31, Si11 2.34, Si7 2.34, Si38 2.37"}, "loewdin_charges_e": {"P23": -0.02, "mean of all atoms": 0.04}, "moments_muB": {"cell": 0.83}, "gap_eV": {"r²SCAN+rVV10": 0.04, "HSE06-D3(BJ)": 0.11}, "band_edges_from_the_vacuum_eV": {"HSE06-D3(BJ)": {"highest_filled": -4.43, "lowest_empty": -4.32}}, "dipole_e_Å": -0.64, "positions_Å": "Si7 8.41 3.83 24.39; Si11 8.41 7.70 24.38; P23 7.82 5.77 23.21; Si38 5.78 5.77 22.02; Si39 9.63 5.76 21.77"}, {"state": "P in the third atomic layer (between the dimer rows)", "formula": "Si₂₂₃PH₃₂Br₁₆", "forms_relaxed_by_dft": 1, "bonded_neighbours_Å": {"P38": "Si22 2.37, Si23 2.37, Si54 2.38, Si58 2.38"}, "loewdin_charges_e": {"P38": 0.01, "mean of all atoms": 0.04}, "moments_muB": {"cell": 0.79}, "gap_eV": {"r²SCAN+rVV10": 0.04, "HSE06-D3(BJ)": 0.11}, "band_edges_from_the_vacuum_eV": {"HSE06-D3(BJ)": {"highest_filled": -4.43, "lowest_empty": -4.32}}, "dipole_e_Å": -0.63, "positions_Å": "Si22 3.75 5.77 23.26; Si23 7.78 5.76 23.26; P38 5.77 5.77 22.02; Si54 5.77 3.84 20.63; Si58 5.76 7.70 20.63"}, {"state": "P in the third atomic layer (under a dimer row)", "formula": "Si₂₂₃PH₃₂Br₁₆", "forms_relaxed_by_dft": 1, "bonded_neighbours_Å": {"P39": "Si55 2.32, Si59 2.32, Si23 2.33, Si24 2.33"}, "loewdin_charges_e": {"P39": 0.01, "mean of all atoms": 0.04}, "moments_muB": {"cell": 0.96}, "gap_eV": {"r²SCAN+rVV10": 0.06, "HSE06-D3(BJ)": 0.15}, "band_edges_from_the_vacuum_eV": {"HSE06-D3(BJ)": {"highest_filled": -4.54, "lowest_empty": -4.39}}, "dipole_e_Å": -0.77, "positions_Å": "Si23 7.81 5.77 23.23; Si24 11.41 5.76 23.23; P39 9.61 5.77 21.75; Si55 9.61 3.83 20.46; Si59 9.60 7.70 20.46"}, {"state": "P in the fourth atomic layer (between the dimer rows)", "formula": "Si₂₂₃PH₃₂Br₁₆", "forms_relaxed_by_dft": 1, "bonded_neighbours_Å": {"P58": "Si74 2.37, Si75 2.37, Si42 2.37, Si38 2.37"}, "loewdin_charges_e": {"P58": 0.01, "mean of all atoms": 0.04}, "gap_eV": {"r²SCAN+rVV10": 0.0, "HSE06-D3(BJ)": 0.09}, "dipole_e_Å": -0.63, "positions_Å": "Si38 5.77 5.77 22.03; Si42 5.76 9.60 22.03; P58 5.77 7.69 20.63; Si74 3.89 7.69 19.19; Si75 7.64 7.68 19.19"}, {"state": "P in the fourth atomic layer (under a dimer row)", "formula": "Si₂₂₃PH₃₂Br₁₆", "forms_relaxed_by_dft": 1, "bonded_neighbours_Å": {"P59": "Si43 2.32, Si39 2.32, Si76 2.33, Si75 2.33"}, "loewdin_charges_e": {"P59": 0.03, "mean of all atoms": 0.04}, "gap_eV": {"r²SCAN+rVV10": 0.0, "HSE06-D3(BJ)": 0.09}, "dipole_e_Å": -0.65, "positions_Å": "Si39 9.61 5.78 21.77; Si43 9.61 9.60 21.77; P59 9.61 7.69 20.46; Si75 7.65 7.69 19.20; Si76 11.57 7.69 19.20"}, {"state": "P in the sixth atomic layer", "formula": "Si₂₂₃PH₃₂Br₁₆", "forms_relaxed_by_dft": 1, "bonded_neighbours_Å": {"P87": "Si102 2.33, Si75 2.34, Si71 2.34, Si103 2.36"}, "loewdin_charges_e": {"P87": 0.03, "mean of all atoms": 0.04}, "gap_eV": {"r²SCAN+rVV10": 0.0, "HSE06-D3(BJ)": 0.08}, "dipole_e_Å": -0.77, "positions_Å": "Si71 7.65 3.85 19.19; Si75 7.64 7.68 19.19; P87 7.66 5.77 17.84; Si102 5.77 5.77 16.46; Si103 9.60 5.76 16.51"}, {"state": "P in the ninth atomic layer", "formula": "Si₂₂₃PH₃₂Br₁₆", "forms_relaxed_by_dft": 1, "bonded_neighbours_Å": {"P139": "Si122 2.34, Si155 2.34, Si151 2.34, Si123 2.35"}, "loewdin_charges_e": {"P139": 0.03, "mean of all atoms": 0.04}, "gap_eV": {"r²SCAN+rVV10": 0.0, "HSE06-D3(BJ)": 0.08}, "dipole_e_Å": -0.99, "positions_Å": "Si122 5.77 7.69 15.09; Si123 9.60 7.68 15.13; P139 7.70 7.69 13.75; Si151 7.70 5.77 12.41; Si155 7.69 9.60 12.41"}, {"state": "P in the top atomic layer, without that site's Br", "formula": "Si₂₂₃PH₃₂Br₁₅", "forms_relaxed_by_dft": 1, "bonded_neighbours_Å": {"P11": "Si23 2.30, Si27 2.30, Si12 2.34"}, "loewdin_charges_e": {"P11": -0.15, "mean of all atoms": 0.04}, "gap_eV": {"r²SCAN+rVV10": 1.31, "HSE06-D3(BJ)": 1.73}, "band_edges_from_the_vacuum_eV": {"r²SCAN+rVV10": {"highest_filled": -5.85, "lowest_empty": -4.54}, "HSE06-D3(BJ)": {"highest_filled": -6.14, "lowest_empty": -4.41}}, "dipole_e_Å": -0.9, "positions_Å": "P11 8.30 7.69 24.56; Si12 10.64 7.69 24.43; Si23 7.84 5.86 23.24; Si27 7.84 9.51 23.24"}, {"state": "Br₂ in the gas", "formula": "Br₂", "bonded_neighbours_Å": {"Br1": "Br2 2.29"}, "loewdin_charges_e": {"Br1": 0.03, "mean of all atoms": 0.03}, "homo_lumo_gap_eV": {"r²SCAN+rVV10": 2.65, "HSE06-D3(BJ)": 3.71}}]}, "run_times": ["a run of our DFT code that needed more memory, 8 runs (272 atoms): 474 to 1,734 s each on 16 vCPUs (AMD EPYC, Intel Xeon).", "r²SCAN+rVV10 relaxation in our DFT code, with the learned potential PET-MAD choosing the steps, 8 runs (272 atoms): 258 to 4,719 s each on 32 vCPUs (AMD EPYC, Intel Xeon).", "r²SCAN+rVV10 single point in our DFT code, with a search for lower electronic states, 9 runs (271 to 272 atoms): 479 to 980 s each on 16 vCPUs (AMD EPYC, Intel Xeon).", "r²SCAN+rVV10 relaxation in our DFT code, with the learned potential PET-MAD choosing the steps (271 atoms): 120 s on 16 vCPUs (AMD EPYC).", "r²SCAN+rVV10 relaxation of a molecule in our DFT code, with the learned potential PET-MAD choosing the steps (2 atoms): 43 s on 8 vCPUs (Intel Xeon).", "r²SCAN+rVV10 single point of a molecule in our DFT code, with a search for lower electronic states (2 atoms): 18 s on 8 vCPUs (AMD EPYC).", "rev-vdW-DF2 single point in our DFT code, with a search for lower electronic states, 9 runs (271 to 272 atoms): 146 to 1,157 s each on 16 vCPUs (AMD EPYC, Intel Xeon).", "RPBE single point in our DFT code, with a search for lower electronic states, 9 runs (271 to 272 atoms): 266 to 1,033 s each on 16 vCPUs (AMD EPYC, Intel Xeon, Intel Xeon 6975P-C).", "HSE06-D3(BJ) single point in our DFT code, with a search for lower electronic states, 9 runs (271 to 272 atoms): 40 to 53 s each on one H100.", "ωB97M-V single point in our DFT code, with a search for lower electronic states (271 atoms): 158 s on one H100.", "rev-vdW-DF2 single point of a molecule in our DFT code, with a search for lower electronic states (2 atoms): 70 s on 8 vCPUs (Intel Xeon).", "RPBE single point of a molecule in our DFT code, with a search for lower electronic states (2 atoms): 7 s on 8 vCPUs (AMD EPYC).", "HSE06-D3(BJ) single point of a molecule in our DFT code, with a search for lower electronic states (2 atoms): 77 s on 8 vCPUs (Intel Xeon).", "ωB97M-V single point of a molecule in our DFT code, with a search for lower electronic states (2 atoms): 26 s on 8 vCPUs (AMD EPYC)."]}